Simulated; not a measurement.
{"title": "The residual resistivity of W (bcc) with Ir on sites of W, 12.0 for each 100 of all its sites", "composition, at.%": {"W": 88.0, "Ir": 12.0}, "the perfect crystal": "W (bcc), Im-3m (229)", "series": ["The residual resistivity of W (bcc) with Ir on sites of W", "The residual resistivity of W (bcc) with defects, about 12 for each 100 of all the crystal's sites", "The residual resistivity of metals with Ir on sites of the host, about 12 for each 100 of all the crystal's sites"], "method": "The Kubo–Greenwood formula, summed by our own script on the levels and velocities of plane-wave PAW DFT in VASP 6.6.1, in r²SCAN, PBEsol and LDA, all on structures that PBEsol relaxed at 400 eV on 2×2×2 k-points. Each method has one self-consistent run on each cell, on 8 other inequivalent k-points, at 400 eV, with a Gaussian smearing of 0.1 eV and the PBE PAW datasets W and Ir. The runs have no spin, and no moments were tried. A periodic cell conducts perfectly by itself, so each one's conductivity, as a mean over directions, was summed with an added scattering rate η of 0.1 to 0.5 eV (a Lorentzian's half width), and fitted to 1/(ρ + aη) + cη. The result is the cells' mean ρ, and the extrapolation is our own. The atoms are at rest, so it leaves out phonons, as well as grain boundaries, surfaces, spin–orbit coupling and localisation beyond the cell.", "structures found by": "Three supercells of different shapes each had 200 W sites. In each, 24 random W atoms were replaced by Ir. Each cell was shaken and relaxed on the learned potential PET-MAD, and PBEsol then relaxed its atoms and its cell. The disorder is frozen in, and wasn't annealed. We didn't calculate whether the crystal would hold so much, or would hold it in this form, so a real film may instead have other defects, clusters or a second phase.", "our tests": "We compared about 680 of our results with about 3 defects for each 100 sites, in PBEsol, with the dilute limit by another method and program, which they needn't match exactly. In hosts with ample carriers, about 530 defects with no spin gave a median of 0.99 times that limit, with four fifths between 0.78 and 1.22 times, and all between 0.3 and 2.5. Another 70 weak scatterers, whose limit is under 5 µΩ·cm, gave 0.8 to 2.3 times, and 34 that were run with spin 0.2 to 1.9. In semimetals and other hosts with few carriers, 46 gave 0.1 to 3.3 times. That leaves out the cases that we call unresolved and ten whose guests lay in another place, and no larger amount was compared. The functionals share these errors, so their spread is no bound on them.", "lab check": "This method narrowly passed its lab check on crystals. r²SCAN (or PBEsol, for three with moments) was off by a factor of 1.32 on average, where our limit for passing is 1.35, against the measured residual resistivities of 21 crystals with 2 to 26% of vacancies or solutes. It gave 0.6 to 1.3 times the measured value, but 3.5 times for one nitride whose perfect crystal is unstable. It put in the right order all ten pairs that differ only in amount, and whose measured values differ by over 20%. None had interstitials or exchanged atoms, and none was of NiAl, TiN, Ru, Mo, Rh or Ir.", "results": {"r²SCAN": {"the residual resistivity, in µΩ·cm": 55.7, "the same from each cell alone, µΩ·cm": [61.1, 47.4, 58.6], "the same from η of 0.2 to 0.6 eV, µΩ·cm": 57.1, "the same for the perfect crystal, which should give zero, µΩ·cm": 0.1, "states at the Fermi level, per eV and atom": 0.61, "the perfect crystal's states there": 0.4}, "PBEsol": {"the residual resistivity, in µΩ·cm": 51.7, "the same from each cell alone, µΩ·cm": [57.3, 45.1, 52.7], "the same from η of 0.2 to 0.6 eV, µΩ·cm": 53.0, "the same for the perfect crystal, which should give zero, µΩ·cm": 0.1, "states at the Fermi level, per eV and atom": 0.66, "the perfect crystal's states there": 0.44}, "LDA": {"the residual resistivity, in µΩ·cm": 49.2, "the same from each cell alone, µΩ·cm": [54.2, 44.4, 49.0], "the same from η of 0.2 to 0.6 eV, µΩ·cm": 50.4, "the same for the perfect crystal, which should give zero, µΩ·cm": 0.1, "states at the Fermi level, per eV and atom": 0.67, "the perfect crystal's states there": 0.45}}, "the methods' range, as % of their mean": 12, "the resistivity over the number of defects for each 100 of all the sites, µΩ·cm": {"r²SCAN": 4.6, "PBEsol": 4.3, "LDA": 4.1}, "each element's rough share of the states at the Fermi level within the atoms' spheres, in r²SCAN, %": {"W": 81, "Ir": 19}, "the relaxed cells, in PBEsol": {"density, g/cm³": 19.9, "the perfect crystal's density, g/cm³": 19.7, "swelling over the perfect crystal with as many sites, % by volume (unsure by 0.5 points or more)": -0.8, "the largest principal strain of any cell against the perfect crystal, at equal volumes, % (unsure by up to 2 points)": 0.3, "rms move of the atoms from their sites, Å": 0.08, "shortest and typical distance from an atom of the first element to the nearest of the second, Å": {"Ir–Ir": [2.71, 2.85], "Ir–W": [2.53, 2.66], "W–W": [2.58, 2.67]}}, "the first cell": {"vectors, Å": [[-3.132, -6.293, -12.539], [3.131, -12.575, 6.264], [-14.08, -1.57, 4.697]], "atoms, Å": [["W", -9.42, -18.86, -3.19], ["W", -7.85, -17.37, -4.72], ["W", -6.33, -15.74, -6.24], ["W", -6.27, -18.88, -3.14], ["W", -4.72, -17.3, -4.69], ["W", -3.17, -15.77, -6.25], ["W", -1.52, -17.29, -4.71], ["W", -14.08, -14.15, -4.65], ["W", -14.14, -17.17, -1.62], ["W", -12.47, -15.78, -3.16], ["W", -11.03, -14.07, -4.65], ["W", -9.44, -12.57, -6.32], ["W", -7.79, -11.03, -7.87], ["W", -6.25, -9.42, -9.4], ["W", -4.71, -7.87, -10.99], ["W", -10.87, -17.26, -1.62], ["W", -7.76, -14.05, -4.73], ["W", -6.28, -12.54, -6.29], ["W", -4.7, -11.01, -7.84], ["W", -3.13, -9.42, -9.43], ["W", -7.82, -17.32, -1.58], ["W", -6.3, -15.72, -3.15], ["W", -4.7, -14.14, -4.74], ["W", -3.11, -12.53, -6.25], ["W", -1.6, -11.01, -7.87], ["W", -4.7, -17.29, -1.58], ["W", -3.15, -15.72, -3.14], ["W", -1.65, -14.19, -4.76], ["W", -0.03, -15.65, -3.16], ["W", -15.64, -9.39, -6.23], ["W", -14.06, -7.9, -7.83], ["W", -14.05, -11.04, -4.72], ["W", -12.5, -9.44, -6.23], ["W", -10.98, -7.84, -7.84], ["W", -12.52, -12.56, -3.17], ["W", -10.97, -11.0, -4.69], ["W", -7.79, -7.84, -7.86], ["W", -6.24, -6.27, -9.41], ["W", -12.46, -15.83, -0.06], ["W", -10.99, -14.13, -1.56], ["W", -9.38, -12.59, -3.17], ["W", -7.82, -11.0, -4.7], ["W", -6.29, -9.42, -6.28], ["W", -4.65, -7.86, -7.84], ["W", -3.13, -6.25, -9.4], ["W", -10.93, -17.29, 1.57], ["W", -9.37, -15.71, -0.05], ["W", -7.82, -14.13, -1.58], ["W", -6.22, -12.56, -3.12], ["W", -4.71, -10.99, -4.69], ["W", -3.17, -9.43, -6.26], ["W", -7.82, -17.3, 1.53], ["W", -6.26, -15.74, 0.01], ["W", -4.69, -14.15, -1.59], ["W", -3.09, -12.57, -3.13], ["W", -1.63, -10.99, -4.73], ["W", -3.13, -15.71, -0.01], ["W", -1.55, -14.12, -1.58], ["W", 0.02, -15.67, -0.01], ["W", -14.07, -7.85, -4.66], ["W", -12.56, -6.3, -6.31], ["W", -14.08, -11.11, -1.57], ["W", -12.59, -9.46, -3.08], ["W", -10.99, -7.85, -4.67], ["W", -9.39, -6.33, -6.27], ["W", -12.46, -12.54, -0.01], ["W", -10.93, -11.0, -1.6], ["W", -9.41, -9.42, -3.17], ["W", -7.79, -7.82, -4.67], ["W", -6.24, -6.29, -6.27], ["W", -4.68, -4.7, -7.84], ["W", -12.52, -15.7, 3.11], ["W", -10.99, -14.15, 1.54], ["W", -9.38, -12.58, -0.02], ["W", -7.83, -11.0, -1.57], ["W", -6.27, -9.42, -3.14], ["W", -4.67, -7.85, -4.72], ["W", -3.09, -6.24, -6.22], ["W", -9.38, -15.72, 3.1], ["W", -7.84, -14.14, 1.53], ["W", -6.22, -12.58, 0.02], ["W", -4.67, -11.01, -1.56], ["W", -3.13, -9.39, -3.12], ["W", -1.49, -7.89, -4.77], ["W", -4.69, -14.15, 1.51], ["W", -3.07, -12.56, 0.04], ["W", -1.53, -11.04, -1.57], ["W", -0.04, -9.6, -3.18], ["W", -1.58, -14.21, 1.57], ["W", 1.58, -14.17, 1.64], ["W", -15.68, -6.28, -3.19], ["W", -12.49, -6.24, -3.18], ["W", -11.0, -7.86, -1.57], ["W", -9.37, -6.25, -3.13], ["W", -7.81, -4.72, -4.72], ["W", -12.51, -12.57, 3.09], ["W", -10.88, -11.01, 1.62], ["W", -9.44, -9.44, -0.03], ["W", -7.85, -7.87, -1.56], ["W", -6.21, -6.28, -3.1], ["W", -4.7, -4.72, -4.71], ["W", -11.01, -14.14, 4.69], ["W", -9.36, -12.6, 3.12], ["W", -7.81, -11.01, 1.57], ["W", -6.27, -9.44, 0.01], ["W", -4.73, -7.91, -1.54], ["W", -1.61, -4.66, -4.7], ["W", -9.4, -15.73, 6.26], ["W", -7.93, -14.17, 4.67], ["W", -6.22, -12.62, 3.17], ["W", -4.71, -10.99, 1.56], ["W", -3.09, -9.4, -0.01], ["W", -1.44, -7.94, -1.6], ["W", -4.62, -14.22, 4.7], ["W", -1.61, -10.96, 1.57], ["W", 0.08, -9.5, 0.03], ["W", -1.5, -14.17, 4.72], ["W", -0.08, -12.57, 3.1], ["W", -12.48, -12.56, 6.33], ["W", -14.09, -4.72, -1.57], ["W", -14.16, -7.82, 1.52], ["W", -12.51, -6.32, 0.03], ["W", -10.98, -4.75, -1.55], ["W", -10.93, -7.84, 1.55], ["W", -9.38, -6.28, 0.03], ["W", -7.81, -4.74, -1.55], ["W", -6.29, -3.14, -3.14], ["W", -9.38, -9.4, 3.1], ["W", -7.82, -7.89, 1.53], ["W", -6.24, -6.3, 0.03], ["W", -4.71, -4.71, -1.55], ["W", -3.18, -3.19, -3.14], ["W", -10.94, -14.12, 7.8], ["W", -9.34, -12.6, 6.27], ["W", -7.85, -11.0, 4.71], ["W", -6.25, -9.44, 3.17], ["W", -4.69, -7.86, 1.57], ["W", -1.52, -4.62, -1.58], ["W", -7.84, -14.16, 7.86], ["W", -4.75, -10.93, 4.74], ["W", -3.16, -9.46, 3.14], ["W", -1.54, -7.88, 1.61], ["W", -0.03, -6.31, -0.01], ["W", -3.15, -12.59, 6.22], ["W", -1.55, -10.95, 4.73], ["W", 0.0, -9.49, 3.11], ["W", -0.02, -12.57, 6.27], ["W", 1.6, -11.02, 4.71], ["W", -14.03, -4.73, 1.55], ["W", -12.46, -6.31, 3.14], ["W", -10.93, -4.69, 1.58], ["W", -9.4, -3.13, -0.04], ["W", -12.55, -9.42, 6.34], ["W", -11.01, -8.0, 4.71], ["W", -7.82, -4.7, 1.56], ["W", -6.26, -3.14, 0.01], ["W", -10.89, -10.99, 7.79], ["W", -9.34, -9.39, 6.31], ["W", -7.8, -8.0, 4.71], ["W", -4.71, -4.71, 1.57], ["W", -3.14, -3.2, 0.02], ["W", -7.81, -11.04, 7.76], ["W", -4.61, -7.84, 4.68], ["W", -3.17, -6.26, 3.05], ["W", -1.57, -4.69, 1.55], ["W", 0.03, -3.15, 0.02], ["W", -0.04, -6.21, 3.08], ["W", -12.57, -3.12, 3.15], ["W", -12.45, -6.29, 6.24], ["W", -10.97, -4.68, 4.7], ["W", -9.39, -3.16, 3.12], ["W", -7.82, -1.6, 1.59], ["W", -10.95, -10.91, -7.8], ["W", -6.24, -3.16, 3.17], ["W", -4.69, -1.57, 1.57], ["W", -3.17, -6.32, -12.5], ["Ir", -1.76, -14.16, -7.92], ["Ir", -9.38, -6.34, 6.02], ["Ir", -12.51, -18.79, -0.16], ["Ir", -9.34, -15.65, -3.3], ["Ir", -14.04, -14.14, -1.53], ["Ir", -9.32, -9.37, -6.25], ["Ir", -1.55, -7.95, -7.81], ["Ir", 0.0, -12.62, -3.39], ["Ir", -6.29, -15.71, 3.18], ["Ir", 0.02, -12.57, 0.13], ["Ir", -14.04, -7.71, -1.61], ["Ir", -12.54, -9.51, 0.1], ["Ir", -3.1, -6.35, -2.99], ["Ir", -3.16, -12.56, 3.23], ["Ir", -12.63, -9.46, 2.93], ["Ir", -10.94, -10.95, 4.74], ["Ir", -3.05, -6.35, -0.15], ["Ir", -6.22, -12.76, 6.11], ["Ir", -9.29, -6.3, 3.27], ["Ir", -6.48, -6.33, 3.22], ["Ir", -1.58, -1.57, -1.62], ["Ir", -9.41, -12.56, 9.61], ["Ir", -6.24, -9.32, 6.48], ["Ir", -1.51, -7.84, 4.69]]}, "run_times": ["relaxations with the learned potential PET-MAD, and not DFT, 4 runs (200 atoms): 16 to 33 s each on 4 vCPUs (AMD EPYC, Intel Xeon).", "PBEsol relaxation, in VASP, 6 runs (200 atoms): 775 to 5,825 s each on 32 vCPUs (AMD EPYC, Intel Xeon).", "r²SCAN single point with optical matrix elements, in VASP, 6 runs (200 atoms): 2,029 to 5,408 s each on 32 vCPUs (AMD EPYC, Intel Xeon).", "PBEsol single point with optical matrix elements, in VASP, 6 runs (200 atoms): 1,462 to 3,768 s each on 32 vCPUs (AMD EPYC, Intel Xeon).", "LDA single point with optical matrix elements, in VASP, 6 runs (200 atoms): 1,051 to 4,029 s each on 32 vCPUs (AMD EPYC, Intel Xeon)."]}